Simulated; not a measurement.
{"formula": "LaRu2Ga3", "space_group": "P6/mmm", "property": "orbital make-up of the electronic states", "method": {"name": "r²SCAN, with Löwdin's projections of the states", "program": "our DFT code", "known_error": "In our tests on 61 crystals, our DFT code and VASP agreed within 0.05 eV on a centre and 1 point on a share nine times in ten, but another choice of orbitals often changes a share by 10 to 60% of itself, and typically moves a centre by 0.1 eV, or by 0.3 for an early metal's d and 0.7 for a metal's p."}, "notes": ["Our DFT code projects the states on free atoms' orbitals, made orthogonal by Löwdin's method, and our own script averages over energy, so counts and shares are approximate.", "A shell's centre is the mean energy of the middle 80% of its filled states, over all its element's atoms, and its marks are the means around their 10% and 90% points. Its count includes its share of the bonds, so a formally empty shell has one too.", "Energies are from the Fermi level, and states are counted down to −12 eV, or −17 for La 5d, Ga 4s and Ga 4p. A shell may have gaps between its marks, so its centre is a mean and needn't be a level. Weight in a distant band can pull a mark far out, and the centre too.", "Densities of states are of both spins, and are converged to about 5%, except beside narrow peaks and in dips. Those at the Fermi level are averaged over about 0.1 eV, so beside a steep edge they take in its tail.", "The rest of the states lies in shells that aren't named, such as most elements' outer s, or in no orbital, as between the atoms. Most metals' empty p shells aren't projected on, so their neighbours' counts and shares take in part of that weight.", "The d shell of La is wide enough to take in part of the neighbours' states, so its weight in the filled states and at the Fermi level can be too high.", "The f shell of La is empty in the free atom, so its count is mixed in from other states, and its weight in the filled states and at the Fermi level depends much on the projection."], "caution": "The crystal's structure or ground state is in some doubt; see the notes after the results.", "structure": {"cell": {"a": 5.519, "c": 4.066}, "sites": [["La", "1a", 0, 0, 0], ["Ru", "2c", "1/3", "2/3", 0], ["Ga", "3g", 0.5, 0, 0.5]], "relaxed_in": "r²SCAN", "starting_structure": "a calculated one from the Alexandria database"}, "values": {"filled_shells": {"La 5d": {"electrons_per_atom": 2.1, "centre_eV": -2.33, "lower_mark_eV": -6.7, "upper_mark_eV": -0.3}, "La 4f": {"electrons_per_atom": 0.2, "centre_eV": -1.78, "lower_mark_eV": -4.4, "upper_mark_eV": -0.2}, "Ru 4d": {"electrons_per_atom": 7.4, "centre_eV": -2.12, "lower_mark_eV": -4.2, "upper_mark_eV": -0.6}, "Ga 4s": {"electrons_per_atom": 1.0, "centre_eV": -7.0, "lower_mark_eV": -9.4, "upper_mark_eV": -3.2}, "Ga 4p": {"electrons_per_atom": 2.0, "centre_eV": -3.66, "lower_mark_eV": -8.3, "upper_mark_eV": -1.0}}, "states_at_the_fermi_level_per_eV_per_atom": 0.81, "mean_states_per_eV_per_atom_in_ranges_from_the_fermi_level": {"−1.5 to 0 eV": 0.85, "−0.3 to 0 eV": 0.67, "0 to 0.3 eV": 0.73, "0 to 1.5 eV": 0.59}, "shares_at_the_fermi_level_percent": {"Ru 4d": 54, "Ga 4p": 19, "La 5d": 18, "La 4f": 2, "Ga 4s": 2, "the rest": 5}, "states_at_the_fermi_level_per_eV_per_atom_of_its_element": {"La 5d": 0.9, "La 4f": 0.11, "Ru 4d": 1.32, "Ga 4s": 0.025, "Ga 4p": 0.31}}, "ground_state": {"method": "r²SCAN", "program": "our DFT code", "energy_above_hull_meV_per_atom": 81, "magnetic_order": "antiferromagnetic", "kind_of_order_is_decided_in_this_method": false}, "notes_on_the_results": {"notes": ["Within 1.5 eV of the Fermi level the density of states, per eV and atom and averaged over about 0.1 eV, is highest (1.17) at −1.15 eV. Within 1.5 eV of the Fermi level it is lowest (0.31) at the upper end of that range.", "The remaining notes are on the crystal's structure and ground state.", "The crystal lies 81 meV per atom above another structure of this formula, one from Alexandria in space group Cmcm.", "The magnetic order is undecided, since the lowest states are too close to rank with confidence. DFT often gives a metal weak moments that the real one lacks, so this one's may not be real."]}, "run_times": {"this_property": ["Our DFT code, r²SCAN single point with density of states (24 atoms, 192 k-points, 784-point k-mesh for the density of states, spin-polarised): 2.1 min on 16 vCPUs (Intel Xeon)."]}}